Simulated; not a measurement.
{"step": "cyclo[CH(Si)CHCHCHCH]* → (Cp)* + Si*", "abbreviations": {"Cp": "cyclopentadienyl, C5H5"}, "face": "TiSi(210)", "about": "Part of a network of reactions for the thermal atomic layer deposition of TiSi on itself. The slab was cut from the crystal at rev-vdW-DF2's lattice (a = 6.520, b = 3.632, c = 4.994 Å), and is 8.2 Å thick, with its lowest 56% of atoms held and Si outermost. In rev-vdW-DF2 it had the lowest surface energy of 38 endings of 9 low-index faces that aren't polar, each in its smallest cell, at chemical potentials midway between those of the film's equilibria with its two neighbouring solids. In rev-vdW-DF2's tests of this slab with Cl, CO and an adatom, a finer k-mesh than the energies' moved an energy of adsorption by up to 0.005 eV (0.3%), a wider cell (where the site was the same) by 0.006 eV (0.4%), and more held layers by 0.03 eV (1.6%), where the percentages are of those energies' mean size.", "method": "Plane-wave PAW DFT in our DFT code. rev-vdW-DF2 made the structures and vibrations, from starts that learned potentials proposed, and r²SCAN+rVV10, optB88-vdW and RPBE are single points on those structures. optB88-vdW is close kin to rev-vdW-DF2, so their agreement shows little, and RPBE has no dispersion, so it binds large fragments too weakly. A star marks what is adsorbed. Each fragment is alone in its cell on a clean face, where a film that grows is crowded and rough. Energies are electronic, with no zero-point energy unless they say so. The slab is Ti32Si32, with its lowest 36 atoms held, in a cell of 0.97 nm² by 25 Å, with a dipole correction. Its k-mesh is 2×2 shifted for structures and 3×3 shifted for energies, which are extrapolated from a Gaussian smearing of 0.2 eV. Each energy had a search for lower electronic states. rev-vdW-DF2's also tested for a magnet, and the other methods have spin only where it found one. Wavenumbers are with the slab held still, so by the reduced mass the stretch of a bond to one of its atoms is too low, by up to about half where that atom is much the lighter. Reactants and products are each at their lowest found, and apart, from runs that aren't among those timed here. Atoms count as bonded within 1.22 times the sum of their covalent radii plus 0.1 Å, and hollows of different stacking aren't told apart.", "search": "The learned potential PET-MAD began 18 scans and 40 guesses with the bonds half made, and refined the lowest, which it also tried at 24 other places. Another learned potential climbed from 32 copies of the lowest tops. DFT tried 4 of the lowest paths, and a lower one may exist. Moves between sites and conformers are taken to be faster than the step. One calculator jumped between all these structures, which is the likely cause of any warning on its trajectory's energy.", "known_errors": ["Against 15 barriers of small molecules on Ru, Rh, Ir and NiAl, derived from measurements (three are those of functionals that match molecular beams, one of them RPBE), the mean absolute error was 0.41 eV (46% of the mean size) in rev-vdW-DF2, 0.50 (55%) in r²SCAN+rVV10, 0.35 (39%) in optB88-vdW and 0.16 (18%) in RPBE. On average rev-vdW-DF2 put the 7 from the gas 0.56 eV (77%) too low, the 5 splittings on the surface 0.29 eV (31%) too low and the 3 recombinations 0.28 eV (22%) too high. In rev-vdW-DF2, 29 differences between them of over 0.2 eV (0.87 on average) were 58% off, and 86% had the right sign. So rev-vdW-DF2 missed our pass mark (0.2 eV and 25%, with differences under 50% off and 85% right in sign). RPBE met it. Trends between faces are barely tested. No measured case had a halogen, a precursor or a large ligand, or was on Mo or a silicide.", "A random 162 steps were searched again on PET-MAD alone, about three times as hard and from another seed. In rev-vdW-DF2 its top was over 0.1 eV lower (about 14% of a typical barrier) in 24, and that much higher in 11. Only 10 of the lower ones were converged saddles that lead to the products, and those were at most 0.5 eV lower.", "As a test of the program alone, VASP made r²SCAN+rVV10 single points on the same structures for 1099 steps of smaller fragments without spin. Its barriers differed from our DFT code's by a mean 0.004 eV (0.6% of their mean size), and by at most 0.03."], "outcome": "The top is a saddle that was converged on DFT's forces, with a negative curvature along its mode. DFT relaxations from its two sides gave the structures before and after it. Those could stop at 0.05 eV/Å, so either may be a shelf and no true minimum. The saddle's mode hardly changes the reacting Si–C distance, so it's mainly another motion, such as a turn, a slide or an approach to the slab.", "top_above_the_reactants_eV": {"rev-vdW-DF2": 0.52, "r²SCAN+rVV10": 0.58, "optB88-vdW": 0.5, "RPBE": 0.5, "range": "0.08 eV, 15% of their mean size (0.08 eV without RPBE)"}, "reaction_energy_eV": {"rev-vdW-DF2": -0.67, "r²SCAN+rVV10": -0.63, "optB88-vdW": -0.69, "RPBE": -0.58, "range": "0.11 eV, 17% of their mean size (0.06 eV without RPBE)", "signs": "agree"}, "rates": {"about": "By transition-state theory, at kT/h over the highest in free energy of the top and the two sides, with no tunnelling, diffusion or count of equivalent paths. Where two fragments meet, a constant is per site, and is to be multiplied by both coverages. The adsorbate's atoms vibrate harmonically on a rigid slab, with imaginary modes and those under 50 cm⁻¹ raised to that, which understates the entropy of what is loosely bound.", "°C": [200, 300, 400], "forward": {"rev-vdW-DF2_zero_point_change_to_the_top_eV": -0.03, "rev-vdW-DF2_prefactor_over_the_top_at_300_°C_per_s": "7.6e+12", "log10_rate_constant_per_s": {"rev-vdW-DF2": [7.6, 8.5, 9.2], "r²SCAN+rVV10": [6.9, 8.0, 8.8], "optB88-vdW": [7.8, 8.7, 9.4], "RPBE": [7.8, 8.7, 9.3], "range": [0.9, 0.7, 0.6], "range_without_RPBE": [0.9, 0.7, 0.6]}}, "backward": {"rev-vdW-DF2_zero_point_change_to_the_top_eV": -0.06, "rev-vdW-DF2_prefactor_over_the_top_at_300_°C_per_s": "8.9e+12", "log10_rate_constant_per_s": {"rev-vdW-DF2": [0.8, 2.9, 4.5], "r²SCAN+rVV10": [0.6, 2.8, 4.4], "optB88-vdW": [0.8, 3.0, 4.5], "RPBE": [1.9, 3.9, 5.3], "range": [1.3, 1.1, 0.9], "range_without_RPBE": [0.2, 0.2, 0.1]}}}, "in_rev-vdW-DF2": {"apart": {"cyclo[CH(Si)CHCHCHCH]*": "Si to 2 Si and 2 Ti; C to 1 Ti", "(Cp)*": "C to 1 Ti (×5)", "Si*": "Si to 2 Si and 3 Ti"}, "along_the_path": {"before": {"eV_against_the_top_on_the_structures_mesh": -0.14, "parting_Si1–C2_Å": 1.98, "bonded": "Si to 2 Si and 2 Ti"}, "top": {"eV_against_the_top_on_the_structures_mesh": 0.0, "parting_Si1–C2_Å": 2.08, "bonded": "Si to 2 Si and 2 Ti"}, "after": {"eV_against_the_top_on_the_structures_mesh": -1.25, "parting_Si1–C2_Å": 3.92, "bonded": "Si to 2 Si and 3 Ti; C to 1 Ti (×5)"}}, "at_the_top": {"bonds_to_the_slab_Å": {"Si1–Si(s)": [2.51, 2.78], "Si1–Ti(s)": [2.52, 2.62]}, "own_bonds_Å": {"Si1–C2": 2.08, "C2–C4": 1.46, "C4–C6": 1.39, "C6–C8": 1.44, "C2–C10": 1.46, "C8–C10": 1.38}, "bader_charge_e": -0.4, "bader_charges_e": {"Si1": 0.1, "C2": -0.42, "C4": -0.06, "C6": -0.15, "C8": -0.05, "C10": -0.05}, "work_function_eV": {"clean": 4.59, "with_it": 4.13}, "d_band_centre_of_the_bonded_atoms_when_clean_eV": 1.05, "largest_move_of_a_slab_atom_Å": 0.24, "wavenumbers_cm-1": "38 61 71 91 128 175 185 222 360 559 592 705 744 796 805 829 866 887 964 981 1026 1057 1094 1227 1289 1362 1388 1468 3008 3046 3117 3138 3141", "structure_Å": "Si1 0.00 0.00 1.26; C2 -0.95 -0.79 2.94; H3 -0.91 0.10 3.58; C4 -2.22 -1.27 2.41; H5 -3.08 -0.64 2.18; C6 -2.16 -2.65 2.30; H7 -3.00 -3.30 2.02; C8 -0.89 -3.09 2.83; H9 -0.56 -4.13 2.88; C10 -0.17 -1.99 3.24; H11 0.83 -1.99 3.67; Si(s) 1.20 -0.50 -0.89; Ti(s) -1.47 -0.53 -0.84; Ti(s) 0.58 1.90 -0.29; Si(s) 0.27 -2.49 0.05"}}, "doubts": ["Some of these results are doubtful; see the notes after them."], "notes_on_the_results": {"doubts": ["On a rigid slab the saddle has no imaginary mode, so its lowest one is left out of the rates."]}, "run_times": ["a search for a fragment's poses with the learned potential PET-MAD (75 atoms): 552 s on 16 vCPUs (AMD EPYC).", "a search for a step's saddles with the learned potential PET-MAD (75 atoms): 688 s on 16 vCPUs (Intel Xeon).", "rev-vdW-DF2 search for a saddle and its ends in our DFT code, with the learned potential PET-MAD choosing the steps, 2 runs (75 atoms): 721 to 1,260 s each on 16 vCPUs (AMD EPYC, Intel Xeon).", "rev-vdW-DF2 relaxation of a slab in our DFT code (64 atoms): 52 s on 16 vCPUs (Intel Xeon).", "rev-vdW-DF2 single point on a slab in our DFT code, with a search for lower electronic states, 3 runs (64 to 75 atoms): 60 to 564 s each on 16 vCPUs (AMD EPYC, Intel Xeon).", "r²SCAN+rVV10 single point on a slab in our DFT code, with a search for lower electronic states, 2 runs (64 to 75 atoms): 207 to 346 s each on 16 vCPUs (AMD EPYC, Intel Xeon).", "optB88-vdW single point on a slab in our DFT code, with a search for lower electronic states, 2 runs (64 to 75 atoms): 61 to 72 s each on 16 vCPUs (AMD EPYC, Intel Xeon).", "RPBE single point on a slab in our DFT code, with a search for lower electronic states, 2 runs (64 to 75 atoms): 32 to 59 s each on 16 vCPUs (Intel Xeon).", "searches for saddles and their ends with a learned potential, and not DFT (75 atoms): 25 s on one shared H100.", "rev-vdW-DF2 force constants of an adsorbate by finite differences in our DFT code, 2 runs (75 atoms): 305 to 354 s each on 16 vCPUs (AMD EPYC)."]}